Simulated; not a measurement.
{"subject": "Segregation of Cl in place of Co to the coincidence interface of B20 CoSi(001) with TiN(001)", "series": ["Guests in place of Co at the coincidence interface of B20 CoSi(001) with TiN(001), in which the guest changes", "Cl in place of Co at the interfaces of CoSi (B20), in which the other material or the faces that meet changes"], "method": "Plane-wave PAW r²SCAN, at a cutoff of 510 eV, with no spin–orbit coupling, zero-point energy or entropy. The periodic cell has 168 sites and one guest for every 0.77 nm² of the interface, 8.8 Å from its images. Its size is fixed, and its second interface, whose atoms are held, is 13.8 Å away across the CoSi. The learned potential PET-MAD proposed forms at the interface from 60 starts. r²SCAN relaxed 6 of those forms, mostly the likeliest to be lowest. The perfect crystal, in a cell of 128 sites, was searched likewise. Throughout, the perfect crystal included, the guest replaces one Co atom. It may prefer another sort of site, which isn't compared here. A guest beside a vacancy wasn't tried, and a large one may lie lower there. Nor was it tried on the sites of the TiN or inside that, where it may lie lower. Relaxations ran to 0.015 eV/Å, looser than the program's default, on 5 k-points with a Gaussian smearing of 0.25 eV. Each energy is a single point on 33 k-points, at a smearing of 0.15 eV, with a search for lower electronic states, extrapolated to no smearing. In those the program solves a few k-points and interpolates to the rest, which isn't its default, and the search's trials take a coarser mesh. The other cells' meshes are about as dense. The other methods are such single points on r²SCAN's lowest structures, scaled to their own volume of CoSi: PBEsol (480 eV, lengths × 1.0007) and RPBE (480 eV, lengths × 1.0174). Neighbours are an element's atoms up to 1.25 times as far as its nearest. A segregation energy is a form's energy less that of the guest's lowest form in the perfect crystal, so a negative one means that the interface binds it. The perfect crystal's lowest form was also relaxed in r²SCAN in a cell of 432 sites. That changes its lowest energy by -0.12 eV in r²SCAN, and the segregation energies count from there. PBEsol and RPBE take r²SCAN's change. Whether the guest would dissolve or precipitate isn't tested.", "known_errors": "In our tests on 6 cases at interfaces, twice the area moved the lowest segregation energy by 0.04 eV on average (8% of the mean size, and at most 0.11 eV), and the change in the work of separation by 0.07 eV on average (8% of the mean size, and at most 0.18 eV). Harder searches on other potentials found a form over 0.05 eV lower, in the bulk or at the interface, in none of 20 random cases, and on the faces in 4 of 20. None of those tests had a compound wire or SiO2. ", "lab_check": "Too few measurements could be compared to pass or fail our segregation energies at interfaces. Against the only one, a loosely measured enthalpy at Al's interface with Al₂O₃, r²SCAN bound the guest too weakly, by 57% of the measured size.", "clean_interface": {"method": "r²SCAN", "surface_cells_of_wire_and_partner": [4, 9], "angle_between_their_shortest_lattice_vectors_deg": 0.0, "wire_strain_percent": 0, "partner_principal_strains_percent": [-2.4, -2.4], "wire_thickness_A": 13.8, "partner_thickness_A": 9.1, "wire_atoms_in_a_full_layer": 16, "wire_atoms_added_at_the_interface": 0, "wires_outer_layers": [{"atoms": 16, "spacing_from_the_partners_first_layer_A": 2.68}], "pairs_across_the_interface": {"Co-N": {"shortest_A": 2.12, "within_2.36_A": {"pairs_per_nm2": 2.6, "mean_A": 2.17}}, "Co-Ti": {"shortest_A": 2.52, "within_3.43_A": {"pairs_per_nm2": 20.8, "mean_A": 2.92}}, "Si-N": {"shortest_A": 2.31}, "Si-Ti": {"shortest_A": 2.54, "within_3.25_A": {"pairs_per_nm2": 14.3, "mean_A": 2.78}}}, "work_of_separation_J_m2": 1.19, "work_of_parting_one_layer_within_the_wire_J_m2": 2.92, "doubts": ["Some of these results are doubtful; see the notes after them."], "found_by": "learned potentials' searches over translations and the number of the wire's formula units, with the lowest forms relaxed in r²SCAN. The orientation and termination were chosen, and the interface was kept sharp.", "notes_on_the_results": {"doubts": ["It has an electronic state 0.11 eV a cell below the one in which it was relaxed."]}}, "doubts": ["Some of these results are doubtful; see the notes after them."], "in_the_perfect_crystal": [{"form": "in place of Co", "r²SCAN": {"site_without_the_guest": {"neighbours": "7 Si at a mean 2.35 Å and 6 Co at a mean 2.70 Å", "Voronoi_volume_A3": 10.5}, "guest_off_that_site_A": 0.72, "guest_to_neighbours_A": {"Si": [2.15, 2.29, 2.53, 2.53, 2.56], "Co": [2.17, 2.67]}, "guest_Voronoi_volume_A3": 12.0, "largest_move_of_the_host_A": 0.4, "guest_Bader_charge_e": -1.01}}], "at_the_interface": [{"form": "in place of Co, 0.8 Å from the plane", "such_places_per_nm2": 1.3, "r²SCAN": {"site_without_the_guest": {"neighbours": "5 Si at a mean 2.32 Å, 3 Ti at a mean 2.90 Å, 3 Co at a mean 2.66 Å and 3 N at a mean 3.14 Å", "Voronoi_volume_A3": 11.7}, "guest_off_that_site_A": 1.09, "guest_to_neighbours_A": {"Co": [2.16], "Si": [2.23, 2.58], "Ti": [2.3], "N": [2.82, 2.93, 3.06, 3.17]}, "guest_Voronoi_volume_A3": 15.2, "largest_move_of_the_host_A": 0.48, "guest_Bader_charge_e": -0.81, "segregation_energy_eV": -4.15}}, {"form": "off its site, 0.9 Å from the plane, with one Co site (the roomiest) left empty 1.5 Å away", "such_places_per_nm2": 1.3, "r²SCAN": {"site_without_the_guest": {"neighbours": "6 Si at a mean 2.34 Å and 5 Co at a mean 2.69 Å", "Voronoi_volume_A3": 11.8}, "guest_off_that_site_A": 1.5, "guest_to_neighbours_A": {"Si": [2.15, 2.67], "Co": [2.24], "Ti": [2.49, 2.91], "N": [2.64, 2.95]}, "guest_Voronoi_volume_A3": 15.4, "largest_move_of_the_host_A": 0.95, "guest_Bader_charge_e": -0.83, "segregation_energy_eV": -3.94}}, {"form": "in place of Co, 0.8 Å from the plane", "such_places_per_nm2": 1.3, "r²SCAN": {"site_without_the_guest": {"neighbours": "6 Si at a mean 2.31 Å and 5 Co at a mean 2.67 Å", "Voronoi_volume_A3": 11.5}, "guest_off_that_site_A": 1.34, "guest_to_neighbours_A": {"Si": [2.27, 2.59, 2.62], "Co": [2.28], "Ti": [2.36, 2.88], "N": [2.65, 2.94, 3.07]}, "guest_Voronoi_volume_A3": 14.0, "largest_move_of_the_host_A": 0.4, "guest_Bader_charge_e": -0.83, "segregation_energy_eV": -3.91}}, {"form": "in place of Co, 0.8 Å from the plane", "such_places_per_nm2": 1.3, "r²SCAN": {"site_without_the_guest": {"neighbours": "5 Si at a mean 2.32 Å, 3 Ti at a mean 2.89 Å, 3 Co at a mean 2.68 Å and 3 N at a mean 3.14 Å", "Voronoi_volume_A3": 11.8}, "guest_off_that_site_A": 0.97, "guest_to_neighbours_A": {"Si": [2.22, 2.65], "Co": [2.27], "Ti": [2.45, 2.49], "N": [2.6, 2.77]}, "guest_Voronoi_volume_A3": 14.4, "largest_move_of_the_host_A": 0.47, "guest_Bader_charge_e": -0.85, "segregation_energy_eV": -3.88}}, {"form": "in place of Co, 0.8 Å from the plane", "such_places_per_nm2": 1.3, "r²SCAN": {"site_without_the_guest": {"neighbours": "1 N at a mean 2.22 Å, 5 Si at a mean 2.40 Å, 2 Ti at a mean 2.65 Å and 3 Co at a mean 2.72 Å", "Voronoi_volume_A3": 11.7}, "guest_off_that_site_A": 1.02, "guest_to_neighbours_A": {"Si": [2.23, 2.31, 2.66], "Ti": [2.25], "N": [2.77, 2.91, 3.0, 3.1]}, "guest_Voronoi_volume_A3": 14.5, "largest_move_of_the_host_A": 0.51, "guest_Bader_charge_e": -0.91, "segregation_energy_eV": -3.57}}, {"form": "in place of Co, 0.8 Å from the plane", "such_places_per_nm2": 1.3, "r²SCAN": {"site_without_the_guest": {"neighbours": "1 N at a mean 2.12 Å, 5 Si at a mean 2.39 Å, 3 Ti at a mean 2.82 Å and 3 Co at a mean 2.78 Å", "Voronoi_volume_A3": 11.6}, "guest_off_that_site_A": 0.89, "guest_to_neighbours_A": {"Ti": [2.26], "Si": [2.28, 2.3, 2.73], "N": [2.66, 2.88, 3.12, 3.25], "Co": [2.88, 3.09, 3.37, 3.41]}, "guest_Voronoi_volume_A3": 14.8, "largest_move_of_the_host_A": 0.49, "guest_Bader_charge_e": -0.87, "segregation_energy_eV": -3.32}}], "lowest_form": {"segregation_energy_eV": {"r²SCAN": -4.15, "PBEsol": -3.93, "RPBE": -3.94}, "agreement": "The methods agree on the sign. In r²SCAN, PBEsol and RPBE the interface binds the guest. They span 0.22 eV, or 5% of the largest."}, "cohesion": {"method": "The cell is parted between its two materials by 13 Å of vacuum, with a dipole correction, and relaxed. The change in the work of separation is the guest's energy on the faces less that in its lowest form at the interface (Rice and Wang's measure), so a positive one strengthens it and a negative one embrittles it. This is ideal brittle parting, with no plasticity, and it matters only as far as the guest gathers there. r²SCAN relaxed 2 of the potential's forms on the faces. The two materials stay joined at the cell's second interface.", "lab_check": "This sort missed its lab check, of the sign of a guest's effect on adhesion. With the guest in the lowest form that counted on either face, r²SCAN (in some cases r²SCAN+rVV10) had the right sign in 12 of 13 cases where it lowers a measured adhesion, and in 6 of 11 where it raises one (3 of 11 before we found values on oxides' faces unsound, and stopped counting them). With the guest kept on the wire's face those were 9 of 13 and 9 of 11. Most of the measurements are loose, and a bare face can be far more reactive than a real one.", "doubts": ["Some of these results are doubtful; see the notes after them."], "with_the_guest_on_the_face_of_the_wire": {"form": "2.0 Å beyond the outermost plane of the face of CoSi, with one Co site left empty 2.7 Å away", "r²SCAN": {"site_without_the_guest": {"neighbours": "5 Si at a mean 2.30 Å and 3 Co at a mean 2.67 Å"}, "guest_off_that_site_A": 2.68, "guest_to_neighbours_A": {"Si": [2.09]}, "largest_move_of_the_host_A": 0.18, "guest_Bader_charge_e": -0.78, "change_in_work_function_eV": 0.35, "segregation_energy_eV": -7.77}, "change_in_work_of_separation_eV_per_guest": {"r²SCAN": -3.63, "PBEsol": -3.19, "RPBE": -3.31}, "at_this_coverage": {"r²SCAN": {"J_m2": -0.76, "percent_of_the_clean_work": -63.6}}, "agreement": "The methods agree on the sign. In r²SCAN, PBEsol and RPBE it lowers the work of this parting, which isn't the easiest. They span 0.44 eV, or 12% of the largest."}, "with_the_guest_on_the_face_of_the_other_material": {"form": "2.4 Å beyond the outermost plane of the face of TiN, with one Co site left empty on the other face", "r²SCAN": {"site_without_the_guest": {"neighbours": "5 Si at a mean 2.30 Å and 3 Co at a mean 2.67 Å"}, "guest_to_neighbours_A": {"Ti": [2.33]}, "largest_move_of_the_host_A": 0.3, "guest_Bader_charge_e": -0.7, "change_in_work_function_eV": 1.31, "segregation_energy_eV": -8.21}, "change_in_work_of_separation_eV_per_guest": {"r²SCAN": -4.06, "PBEsol": -3.44, "RPBE": -3.63}, "at_this_coverage": {"r²SCAN": {"J_m2": -0.85, "percent_of_the_clean_work": -71.2}}, "agreement": "The methods agree on the sign. In r²SCAN, PBEsol and RPBE it lowers the work of separation of the interface. They span 0.62 eV, or 15% of the largest."}, "notes_on_the_results": {"doubts": ["In r²SCAN and RPBE, on the faces, the cell without the guest is magnetic, which may be an artefact."]}}, "structure": {"about": "The lowest form at the interface, relaxed in r²SCAN, in Å, from the guest outwards. The interface is normal to z.", "cell": [[8.764, 0.0, 0.0], [0.0, 8.764, 0.0], [0.374, -0.217, 22.942]], "atoms": "Cl 0.00 0.00 0.00; Co 0.50 -1.62 -1.33; Si 1.64 0.94 -1.18; Ti -0.27 -0.07 2.28; Si -1.72 -1.83 -0.59; N 1.18 1.38 2.16; N 1.14 -1.57 2.20; N -1.74 1.35 2.13; Co -1.70 -0.59 -2.54; Si -0.85 1.56 -2.59; N -1.75 -1.56 2.12; Si 2.82 -1.51 -0.32; Co 0.50 2.89 -1.33; Si -1.63 2.88 -0.48; Ti 2.63 -0.15 2.07; Si -3.04 0.73 -1.20; Si 0.56 -0.62 -3.36; Ti -0.29 2.87 1.95; Ti -0.29 -3.00 2.07; Co 2.71 -0.58 -2.47; Co 3.64 0.83 -0.15; Ti -3.21 -0.12 2.10; Co -0.78 -3.78 -0.47; Si -0.78 -2.88 -2.65; Co 1.43 1.59 -3.41; Si 1.43 -3.65 -1.03; Si 2.72 2.98 -0.50; Co -3.82 -1.50 -1.19; N -0.29 -0.09 4.27; Ti 2.64 2.80 2.06; Ti 2.66 -2.99 2.02; Ti 1.18 1.39 4.21; Ti -3.17 -3.00 1.48; Co 1.46 -2.78 -3.43; Ti 1.21 -1.57 4.26; N 4.10 1.32 1.91; Si 3.62 1.57 -2.60; Ti -3.19 2.83 2.07; Ti -1.74 1.40 4.21; Co -0.77 0.68 -4.72; Co -2.98 1.59 -3.47; Ti -1.77 -1.58 4.26; Co -1.68 3.77 -2.62; Co -3.83 2.85 -1.28; N 1.18 4.30 2.13; N 2.66 -0.10 4.18; Si -3.02 -3.78 -1.16; N 4.17 -1.61 2.20; N -0.29 2.84 4.17; Si 0.57 3.77 -3.42; Si -3.84 -0.65 -3.37; N -1.79 4.34 2.17; N -0.28 -3.02 4.19; Si 3.58 -2.81 -2.52; Co 3.65 -3.72 -0.34; Si -1.64 -1.47 -4.76; N -3.20 -0.09 4.18; Co -2.96 -2.78 -3.42; Co 2.71 3.82 -2.58; Si 2.75 -1.46 -4.74; N 2.66 2.84 4.17; Si 1.37 0.72 -5.56; Co 0.51 -1.51 -5.60; N 2.65 -3.02 4.21; Si -1.63 2.91 -4.78; Co 3.60 0.67 -4.70; N -3.21 2.83 4.17; Ti 4.10 1.36 4.14; Co -0.77 -3.70 -4.75; Ti 4.13 -1.59 4.21; Ti 1.18 4.28 4.21; N -3.20 -3.02 4.32; Si 2.74 2.92 -4.76; Ti -1.77 4.30 4.19; Co 0.51 2.87 -5.61; Ti -0.26 -0.08 6.34; Si -3.82 3.75 -3.41; N 4.16 4.33 2.08; Si -3.02 0.71 -5.58; N 1.20 1.38 6.38; N 1.19 -1.55 6.36; N -1.75 1.37 6.37; Si 1.38 -3.64 -5.57; N -1.75 -1.55 6.42; Ti 2.67 -0.06 6.36; Co 3.62 -3.68 -4.69; Ti -0.27 2.83 6.37; Co -3.88 -1.51 -5.60; Ti -0.30 -3.03 6.34; Co -1.68 -0.60 -6.89; Si -0.81 1.55 -6.93; Ti -3.23 -0.08 6.38; Ti 4.12 4.31 4.18; Si -3.01 -3.65 -5.57; Co -3.88 2.87 -5.61; Co 2.70 -0.60 -6.88; Ti 2.67 2.80 6.34; Si -0.82 -2.83 -6.95; Ti 2.66 -3.02 6.39; N 4.11 1.37 6.28; Ti -3.23 2.82 6.36; N 1.19 4.28 6.35; N 4.11 -1.56 6.42; Si 0.55 -0.65 -7.74; Ti -3.20 -3.02 6.46; N -1.75 4.28 6.42; Si 3.56 1.55 -6.92; Co -1.68 3.79 -6.89; Co 1.42 1.59 -7.77; Si 3.56 -2.83 -6.92; Co 2.69 3.80 -6.88; Co 1.42 -2.78 -7.79; N -0.28 -0.07 8.42; Co -2.96 1.59 -7.76; Si 0.55 3.75 -7.74; Ti 1.17 -1.55 8.41; Si -3.82 -0.65 -7.74; N 4.11 4.29 6.40; Co -2.96 -2.78 -7.79; N 2.68 -0.07 8.37; Ti -1.74 1.37 8.51; Ti -1.70 -1.55 8.50; Ti 1.22 1.37 8.66; N -0.29 2.80 8.43; N -0.28 -3.02 8.41; N -3.23 -0.07 8.43; Co -0.76 0.67 -9.05; N 2.69 2.81 8.37; Si -1.63 -1.48 -9.14; Si -3.83 3.76 -7.72; N -3.22 2.81 8.40; N 2.60 -3.01 8.64; Ti 1.18 4.30 8.42; N -3.18 -3.01 8.56; Si 2.75 -1.47 -9.11; Ti 4.08 -1.54 8.60; Si -1.64 2.92 -9.12; Ti -1.71 4.28 8.57; Co 3.63 0.67 -9.04; Co -0.77 -3.70 -9.08; Si 2.73 2.92 -9.09; Si 1.38 0.71 -9.88; Ti 4.10 1.38 9.05; Co 0.51 -1.54 -9.98; Si -2.97 0.71 -9.87; Co 0.48 2.89 -9.92; Ti 4.09 4.27 8.57; Co 3.62 -3.69 -9.05; Si 1.36 -3.64 -9.95; Co -3.86 -1.53 -9.98; Si 0.94 -0.75 10.92; Co -3.87 2.91 -9.87; Si -3.02 -3.64 -9.94; Co 1.81 1.44 10.97; Co 1.85 -2.97 10.66; Co -2.82 -2.97 10.53; Co -1.67 -0.61 -11.24; Co -2.60 1.43 11.02; Si -3.46 -0.68 10.91; Si 0.91 3.58 10.93; Co 2.74 -0.58 -11.19; Si -0.80 1.57 -11.44; Si -0.48 -3.01 11.46; Si 3.58 1.58 -11.25; Si -3.50 3.49 10.92; Co -1.71 3.87 -11.24; Co 2.71 3.82 -11.17; Si 3.54 -2.81 -11.32"}, "notes_on_the_results": {"doubts": ["r²SCAN gives CoSi moments here that are probably that functional's error, and which have moved its values at such interfaces by up to about 30%. So the other methods are the better guide.", "In r²SCAN, at the interface, the cell without the guest is magnetic, which may be an artefact."]}, "run_times": ["relaxations with the learned potential PET-MAD, which propose the guest's sites, 3 runs (128 to 168 atoms): 88 to 404 s each on 16 vCPUs (Intel Xeon).", "r²SCAN relaxation, 15 runs (128 to 168 atoms): 131 to 2,485 s each on 8 vCPUs (AMD EPYC, Intel Xeon).", "r²SCAN single point, with a search for lower electronic states, in the DFT code, 3 runs (128 to 168 atoms): 32 to 67 s each on one H200.", "r²SCAN single point, with a search for lower electronic states, in the DFT code, 2 runs (128 to 168 atoms): 860 to 9,244 s each on 16 vCPUs (Intel Xeon).", "PBEsol stresses of the perfect crystal, for its lattice, in the DFT code (8 atoms): 11 s on 16 vCPUs (AMD EPYC).", "PBEsol single point, with a search for lower electronic states, in the DFT code (128 atoms): 236 s on 16 vCPUs (AMD EPYC).", "PBEsol single point, with a search for lower electronic states, in the DFT code, 3 runs (128 to 168 atoms): 19 to 31 s each on one H200.", "RPBE stresses of the perfect crystal, for its lattice, in the DFT code (8 atoms): 11 s on 16 vCPUs (AMD EPYC).", "RPBE single point, with a search for lower electronic states, in the DFT code (128 atoms): 233 s on 16 vCPUs (AMD EPYC).", "RPBE single point, with a search for lower electronic states, in the DFT code, 4 runs (128 to 168 atoms): 24 to 45 s each on one H100.", "r²SCAN single point, with a search for lower electronic states, in the DFT code, 10 runs (128 to 432 atoms): 53 to 236 s each on one H100.", "r²SCAN single point, with a search for lower electronic states, in the DFT code (168 atoms): 1,083 s on 32 vCPUs (Intel Xeon).", "PBEsol single point, with a search for lower electronic states, in the DFT code, 3 runs (168 atoms): 31 to 48 s each on one H100.", "RPBE single point, with a search for lower electronic states, in the DFT code, 2 runs (168 atoms): 20 to 34 s each on one H200.", "r²SCAN relaxation (168 atoms): 33 s on one H200.", "r²SCAN relaxation, 4 runs (168 to 432 atoms): 19 to 50 s each on one H100."]}